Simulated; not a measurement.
{"material": "amorphous Ge₅Se₆₃S₃₂", "nominal_atomic_percent": {"Ge": 5.0, "S": 32.0, "Se": 63.0}, "how_its_cells_were_made": "A learned potential (a NEP) cooled 6 melts of about 100 atoms (starting temperature 1200 K) at 0.7 K/ps, under 0.3 GPa, and another, PET-MAD, annealed them. VASP, in r²SCAN+rVV10 without spin, then relaxed each glass's atoms and volume at 0 K. The melts were cooled under a load, which was chosen to bring six trial glasses near their measured densities. So fast a quench leaves more disorder than a real glass has, and the composition may really crystallise or unmix.", "cell": "Number 3 of 6. One cell's values scatter about the glass's.", "atoms_in_the_cell": {"Ge": 5, "S": 32, "Se": 63}, "structure": {"method": "A learned potential's quench, last relaxed in r²SCAN+rVV10 by our DFT code.", "cubic_cell_side_angstrom": 14.423, "positions_angstrom": {"Ge": [[6.14, 11.84, 8.08], [13.69, 10.42, 6.22], [3.84, 11.18, 5.67], [13.82, 10.58, 9.19], [2.55, 12.27, 2.73]], "S": [[10.82, 0.6, 0.92], [8.76, 2.51, 7.51], [1.32, 14.38, 0.36], [14.36, 2.07, 3.6], [2.21, 12.52, 4.94], [10.07, 6.73, 11.0], [5.86, 12.12, 5.89], [7.94, 0.73, 13.66], [6.1, 10.83, 14.08], [13.18, 11.76, 10.96], [13.81, 8.14, 3.9], [0.32, 11.87, 7.58], [0.82, 13.58, 12.95], [10.18, 8.05, 12.52], [0.5, 4.54, 12.1], [1.83, 6.97, 14.0], [1.26, 4.91, 2.69], [0.66, 13.01, 1.74], [13.6, 9.12, 13.24], [5.15, 4.41, 13.69], [8.35, 2.36, 3.09], [6.12, 3.25, 12.22], [7.51, 3.53, 1.58], [11.55, 13.2, 1.53], [6.03, 0.14, 13.66], [8.0, 13.3, 1.8], [3.98, 2.77, 2.41], [5.81, 8.98, 0.53], [6.9, 6.39, 9.45], [2.12, 0.48, 8.0], [1.65, 6.23, 12.07], [12.76, 0.62, 6.36]], "Se": [[8.15, 5.59, 11.15], [2.26, 3.67, 1.25], [11.26, 13.46, 6.5], [10.69, 2.97, 11.3], [3.49, 0.97, 3.53], [8.3, 8.52, 6.49], [7.12, 0.54, 3.09], [13.54, 9.9, 2.62], [12.59, 11.35, 4.3], [12.53, 1.93, 0.51], [8.57, 9.41, 8.68], [9.06, 3.83, 0.09], [12.7, 3.12, 2.53], [4.61, 6.16, 2.14], [0.07, 5.92, 8.07], [5.26, 9.68, 8.55], [5.38, 10.71, 11.99], [13.19, 8.17, 11.27], [7.44, 11.46, 2.84], [5.01, 1.4, 12.02], [7.67, 7.02, 3.69], [0.83, 8.8, 5.45], [0.31, 4.64, 6.11], [4.5, 9.64, 3.95], [8.47, 11.75, 8.51], [10.1, 5.87, 0.98], [6.87, 7.51, 13.67], [9.42, 14.2, 5.2], [4.36, 13.63, 2.16], [6.05, 4.67, 8.41], [7.98, 0.53, 6.91], [12.79, 5.31, 4.96], [11.86, 11.88, 14.25], [10.03, 9.78, 5.36], [3.06, 10.85, 11.9], [9.55, 11.08, 13.96], [14.15, 7.45, 0.13], [9.14, 14.11, 12.11], [0.71, 8.8, 10.07], [3.14, 10.51, 7.87], [2.83, 9.97, 2.31], [13.72, 0.14, 4.36], [9.56, 10.19, 11.85], [2.59, 6.79, 2.97], [2.55, 13.17, 11.65], [3.09, 3.25, 10.16], [1.95, 2.85, 12.18], [4.23, 0.43, 7.41], [12.68, 1.76, 11.71], [1.68, 2.63, 8.41], [5.93, 5.5, 4.04], [10.87, 5.42, 7.98], [9.22, 1.34, 10.46], [4.97, 6.38, 12.76], [12.12, 9.62, 7.83], [9.26, 9.98, 3.17], [11.79, 13.17, 10.0], [7.49, 4.11, 6.64], [12.77, 4.78, 9.21], [5.33, 13.8, 9.22], [9.64, 5.74, 3.22], [11.14, 4.07, 6.07], [13.06, 0.69, 9.66]]}}, "density": {"method": "The volume that VASP's r²SCAN+rVV10 gave after the learned potential's quench.", "known_error": "It was about 4% under the measured density in 32 chalcogenide glasses and films.", "g_per_cm3": 3.52}, "thermal_conductivity": {"method": "Calculated by the harmonic theory of Allen and Feldman, in r²SCAN+rVV10 without spin, by our plane-wave PAW DFT code. That relaxed the cell's atoms again at its volume, to 0.003 eV/Å, and found its force constants by perturbation theory, at 300 eV and Γ. They were interpolated to 4×4×4 wavevectors, with the long-ranged forces of the Born charges. A mode's diffusivity sums its couplings to the others by the heat flux, and we gave that sum's delta function a Gaussian's standard deviation of 0.43 meV, which is four spacings of the lower half of the modes. The modes have Bose–Einstein statistics, and the structure is frozen at every temperature. Anharmonicity, the long free paths of sound waves, any electrons' heat and a film's interfaces are left out.", "known_error": "It usually reads low, and it failed its check on changes. For about 35 chalcogenide glasses and films at room temperature, it gave a median of about 0.75 of the measured value, and 0.6 to 1.15 for eight in ten. Most bulk selenides read about 0.7, as did Ge₂Sb₂Te₅, the best-measured film, while one laboratory's films and two Te-rich glasses mostly read high. It followed the changes among bulk Ge–Ga–Se glasses, but among like tellurides it did worse than assuming none. Other temperatures are unchecked, and many such glasses soften or crystallise below 600 K.", "at_300_k_w_per_m_k": 0.121, "along_x_y_and_z_at_300_k_w_per_m_k": [0.112, 0.131, 0.12], "by_temperature_w_per_m_k": {"100 K": 0.113, "150 K": 0.117, "200 K": 0.119, "250 K": 0.12, "300 K": 0.121, "400 K": 0.122, "500 K": 0.122, "600 K": 0.122}}, "dielectric_response": {"method": "Perturbation theory in r²SCAN+rVV10 by our DFT code, on one shifted k-point, with the ions' part from the harmonic modes at Γ. One soft mode can dominate that part in a cell.", "known_error": "These weren't checked against measurements, and defect levels in a quenched cell's gap can inflate them. In 99 chalcogenide cells the electronic constant was a median 6% above that of a method in VASP, and the static one 9%.", "electronic_dielectric_constant": 6.07, "static_dielectric_constant": 6.92, "mean_born_charges_e": {"Ge": 2.34, "S": -0.31, "Se": -0.03}}, "run_times": ["r²SCAN+rVV10 relaxation, perturbation theory with a field and Allen–Feldman sums in our DFT code (100 atoms): 1,011 s on 16 vCPUs (AMD EPYC)."]}